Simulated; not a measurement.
{"formula": "C7H6FNO4", "space_group": "C2/c", "property": "refractive index and optical absorption", "method": {"name": "r²SCAN+rVV10 by independent particles, moved to HSE06's gap, without excitons, local fields, phonons or spin–orbit coupling", "program": "dft", "known_error": "In our tests on three crystals of molecules or rare-gas atoms the refractive index was 6 to 9% too high, partly because their relaxed cells are denser than the measured ones."}, "notes": ["Local fields, which are strong in a molecule or a molecular ion, would lower the index most along its bonds, and can halve the birefringence, though they hardly changed a carbonate's.", "The onsets rest on HSE06's gap, which is too narrow in such crystals, and leave out excitons, which lower a real edge and so take back much of that error, or reverse it. In our two tests, that gap lay 0.3 and 0.4 eV above the measured edge of absorption.", "Coordinates of k are in the reciprocal axes of the conventional cell.", "The remaining notes are on the crystal's structure and ground state.", "In a crystal of molecules, the gap in r²SCAN+rVV10 was typically 35 to 45% narrower than by G₀W₀ in our tests."], "values": {"refractive_index_at_long_wavelengths": 1.68, "electronic_permittivity": 2.82, "refractive_index_at_589_nm": 1.71, "refractive_index_at_589_nm_by_polarisation": {"perpendicular to the ab plane": 1.43, "along a": 1.82, "along b": 1.85}, "birefringence_at_long_wavelengths": 0.389, "birefringence_at_589_nm": 0.423, "abbe_number": 29, "onset_of_direct_absorption_at_1_per_μm_eV": 4.91, "onset_above_band_gap_eV": 0.1, "onset_of_direct_absorption_at_10_per_μm_eV": 5.5, "direct_absorption_at_589_nm_per_μm": 0, "efficiency_of_an_ideal_solar_cell_0.5_μm_thick_by_direct_absorption_percent": 0.0}, "structure": {"cell": {"a": 11.403, "b": 11.429, "c": 5.861, "beta": 107.17}, "sites": [["C", "4e", 0, 0.085, 0.25], ["C", "8f", 0.1006, 0.2667, 0.2355], ["C", "8f", 0.1033, 0.1456, 0.2366], ["C", "8f", 0.2154, 0.0799, 0.2308], ["H", "4e", 0, -0.0099, 0.25], ["H", "4e", 0, 0.4158, 0.25], ["H", "8f", 0.1147, 0.3986, 0.7604], ["H", "8f", 0.1765, 0.3213, 0.2253], ["O", "8f", 0.1915, 0.3513, 0.7619], ["O", "8f", 0.2163, 0.0266, 0.7229], ["N", "4e", 0, 0.3227, 0.25], ["F", "4e", 0, 0.547, 0.25]], "relaxed_in": "r²SCAN+rVV10", "starting_structure": "a measured one from the Crystallography Open Database"}, "ground_state": {"method": "r²SCAN+rVV10", "program": "dft", "energy_above_hull_meV_per_atom": 161, "magnetic_order": "none"}, "notes_on_the_results": {"notes": ["Every transition is moved up by 1.26 eV, which makes the least direct gap 4.88 eV, as in HSE06. The band gap in HSE06 is 4.82 eV, and without phonons nothing is absorbed between the two.", "The transition across r²SCAN+rVV10's least direct gap, at a point near k = (0.49, 0, −0.24), is weak: its Kane energy 2|p|²/m is 0.04 eV, as a mean over polarisations. That is summed over the 2 transitions within about 0.03 eV of the lowest. The first transition at that point whose mean Kane energy is 1 eV or more lies 0.61 eV higher.", "The polarisations' onsets lie close together: their spread, from where one reaches 1 per μm to where all do, is 0.05 eV.", "Up to 12 eV, the mean ε₂, smoothed by 0.1 eV, has peaks of 5.1 at 6.0 eV, 1.7 at 8.0 eV and 1.4 at 10.1 eV.", "The remaining notes are on the crystal's structure and ground state.", "Its volume ends 6% smaller than in the measured structure from which it began. The calculation leaves out thermal and zero-point expansion."]}, "run_times": {"this_property": ["HSE06 single point with band energies (38 atoms, 18 k-points, bands at 6 k-points): 18 s on 16 vCPUs (Intel Xeon).", "r²SCAN+rVV10 single point with independent-particle optics (38 atoms, 48 k-points, 24-point k-mesh for the optics, 160 bands, k·p interpolation between the k-points): 57 s on 16 vCPUs (Intel Xeon).", "r²SCAN+rVV10 single point with independent-particle optics (38 atoms, 48 k-points, 1 k-point for the optics, 57 empty bands): 19 s on 16 vCPUs (Intel Xeon).", "Together these used 25 vCPU-minutes."]}}